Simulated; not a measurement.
{"formula": "ScAlO3", "space_group": "Pnma", "property": "the elastic constants, and the bulk, shear and Young's moduli", "method": {"name": "small strains, starting from the crystal as relaxed in LDA", "program": "our DFT code", "run_in": "LDA", "as_run": ["Our DFT code strained the relaxed crystal, in LDA."], "in_general": "The cell is strained slightly along each independent direction, its atoms are relaxed, and the elastic constants are read from the stresses, in the ground state's own method and magnetic order. The moduli are Hill's means for a dense polycrystal at 0 K. They say how a perfect crystal gives at first, and nothing of when it yields or breaks. Our DFT code, VASP or ABINIT gives the forces and stresses, and our own scripts fit the constants to them. Outside our DFT code they also relax the atoms, and they correct VASP's stress for its cutoff."}, "notes": ["Our DFT code strained the relaxed crystal, in LDA."], "structure": {"cell": {"a": 5.179, "b": 7.122, "c": 4.869}, "sites": [["Sc", "4c", 0.0719, 0.25, 0.4774], ["Al", "4a", 0, 0, 0], ["O", "4c", 0.4551, 0.25, 0.6225], ["O", "8d", 0.194, 0.5623, 0.6901]], "relaxed_in": "LDA", "starting_structure": "a measured one from the Crystallography Open Database"}, "values": {"bulk_modulus_in_GPa": 236, "shear_modulus_in_GPa": 132, "Young's_modulus_in_GPa": 334}, "notes_on_the_results": {"notes": ["Elastic constants in GPa (atoms relaxed under strains of about 1%, x along a and y in the plane of a and b): C₁₁ = 472, C₁₂ = 167, C₁₃ = 152, C₂₂ = 336, C₂₃ = 143, C₃₃ = 412, C₄₄ = 125, C₅₅ = 124, C₆₆ = 169.", "A polycrystal, by Hill's mean: bulk modulus 236 GPa, shear modulus 132 GPa, Young's modulus 334 GPa, Poisson's ratio 0.26."]}, "run_times": {"this_calculation": ["Our DFT code, LDA relaxation in a fixed cell for the elastic constants, 6 runs (20 atoms, 96 k-points): from 6 s (4 steps) to 16 s (5 steps) on 16 vCPUs, summing to 67 s.", "Our DFT code, LDA relaxation in a fixed cell for the elastic constants (20 atoms, 96 k-points, 2 steps): 10 s on 4 vCPUs (AMD EPYC).", "Together these used 19 vCPU-minutes."]}}